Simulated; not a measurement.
{"formula": "BaCaTi2O6", "space_group": "Amm2", "property": "phonon spectrum", "method": {"name": "harmonic phonons by finite displacements in r²SCAN", "program": "The DFT code for the forces and phonopy 4.13 for the interpolation, with our own scripts for the force constants and sums", "known_error": "In our tests of r²SCAN on insulators without moments, the highest optical frequency at Γ, without any longitudinal shift, was typically 1.3% from the measured one (91 crystals) and the entropy at 298 K 1.2% (62), with nine in ten within about 6 and 4%, but one soft polar mode was 30% too low."}, "notes": ["The force constants are from frozen waves at 8 distinct wavevectors, on a superlattice that is at least 13 Å across.", "The LO–TO splitting is from Born charges and ε∞ found by perturbation theory with r²SCAN.", "The optical frequencies at Γ are without the shift of the longitudinal modes.", "The sums over the modes are given whether or not the crystal survives to each temperature, and leave out anharmonicity and thermal expansion.", "An instability between the calculated wavevectors could be missed, as could a weak one to a uniform strain.", "The Debye temperature is that of a Debye spectrum with the same mean frequency, and can lie far from the usual one, which rests on the sound waves.", "The dispersion's lines are in the reciprocal axes of the conventional cell, and run from Γ up to the wave that doubles the primitive cell. A point with * is interpolated, which is least sure for the lowest branches, and can make a real mode imaginary. At ζ = 0 the longitudinal modes have their shift for that direction.", "Wavevectors q are in the reciprocal axes of the conventional cell.", "The remaining notes are on the crystal's structure and ground state.", "The gap in r²SCAN is typically 20 to 30% too narrow, by our tests."], "values": {"has_imaginary_modes": false, "highest_frequency_cm-1": 831, "optical_frequencies_at_gamma_cm-1": [93, 120, 126, 164, 174, 177, 183, 201, 211, 238, 250, 286, 288, 290, 293, 328, 358, 377, 418, 445, 465, 492, 514, 531, 651, 679, 805], "highest_longitudinal_frequency_at_gamma_cm-1": 823, "frequencies_at_zone_boundary_cm-1": {"q = (0, 1/2, 1/2)": [64, 89, 95, 116, 123, 153, 162, 168, 178, 207, 213, 236, 270, 281, 284, 300, 303, 323, 323, 345, 381, 409, 460, 483, 499, 514, 596, 657, 778, 825], "q = (1/2, 0, 1)": [85, 87, 99, 115, 139, 145, 168, 185, 200, 210, 227, 251, 273, 293, 320, 324, 328, 378, 379, 411, 432, 467, 471, 486, 495, 511, 646, 651, 794, 807], "q = (1/2, 0, 0)": [87, 102, 110, 133, 146, 152, 155, 183, 191, 199, 206, 212, 262, 278, 323, 341, 366, 367, 393, 400, 422, 440, 455, 486, 496, 539, 653, 679, 740, 821], "q = (0, 0, 1)": [99, 106, 118, 123, 133, 144, 172, 172, 175, 194, 201, 242, 268, 277, 283, 284, 290, 293, 333, 342, 369, 381, 479, 499, 508, 524, 549, 644, 744, 831], "q = (1/2, 1/2, 1/2)": [100, 113, 121, 139, 146, 154, 176, 180, 193, 212, 230, 231, 261, 266, 320, 353, 369, 373, 373, 385, 424, 435, 445, 501, 501, 518, 656, 668, 790, 809]}, "dispersion_cm-1": {"(ζ, 0, 0)": {"ζ = 0": [0, 0, 0, 93, 121, 126, 168, 174, 177, 183, 201, 211, 250, 285, 286, 288, 293, 328, 358, 377, 418, 445, 457, 465, 492, 514, 651, 679, 761, 805], "ζ = 1/4*": [78, 83, 102, 120, 133, 157, 161, 178, 194, 213, 216, 224, 251, 269, 299, 309, 313, 341, 369, 390, 419, 438, 460, 481, 499, 509, 666, 670, 767, 818], "ζ = 1/2": [87, 102, 110, 133, 146, 152, 155, 183, 191, 199, 206, 212, 262, 278, 323, 341, 366, 367, 393, 400, 422, 440, 455, 486, 496, 539, 653, 679, 740, 821]}, "(0, ζ, 0)": {"ζ = 0": [0, 0, 0, 95, 120, 126, 164, 174, 177, 183, 201, 224, 238, 285, 285, 290, 293, 328, 355, 377, 418, 445, 459, 465, 492, 531, 630, 679, 745, 823], "ζ = 1/2*": [81, 82, 94, 118, 128, 140, 158, 173, 185, 197, 216, 238, 271, 283, 289, 300, 308, 312, 322, 349, 399, 404, 447, 497, 497, 515, 606, 662, 765, 826], "ζ = 1": [99, 106, 118, 123, 133, 144, 172, 172, 175, 194, 201, 242, 268, 277, 283, 284, 290, 293, 333, 342, 369, 381, 479, 499, 508, 524, 549, 644, 744, 831]}, "(0, 0, ζ)": {"ζ = 0": [0, 0, 0, 93, 120, 127, 164, 174, 177, 184, 211, 238, 250, 257, 286, 288, 290, 293, 329, 358, 377, 437, 465, 487, 503, 514, 531, 651, 805, 817], "ζ = 1/2*": [71, 74, 99, 117, 120, 133, 159, 168, 172, 208, 208, 237, 240, 257, 285, 287, 290, 295, 329, 370, 373, 390, 473, 494, 511, 528, 531, 650, 779, 828], "ζ = 1": [99, 106, 118, 123, 133, 144, 172, 172, 175, 194, 201, 242, 268, 277, 283, 284, 290, 293, 333, 342, 369, 381, 479, 499, 508, 524, 549, 644, 744, 831]}}, "density_of_states": {"bin_width_cm-1": 50, "percent_of_modes": [0, 5, 13, 11, 12, 9, 9, 9, 6, 8, 5, 0, 2, 4, 0, 3, 3]}, "mean_frequency_cm-1": 338, "mean_frequency_by_element_cm-1": {"Ba": 120, "Ca": 183, "Ti": 335, "O": 401}, "debye_temperature_of_the_mean_frequency_K": 648, "widest_gap_cm-1": 61, "branch_groups": [{"branches": 28, "range_cm-1": [0, 679], "kinetic_energy_percent": {"O": 58, "Ti": 21, "Ba": 11, "Ca": 11}}, {"branches": 2, "range_cm-1": [740, 831], "kinetic_energy_percent": {"O": 87, "Ti": 12}}], "zero_point_energy_meV_per_atom": 62.8, "vibrational_free_energy_meV_per_atom": {"50 K": 63, "100 K": 61, "200 K": 52, "298 K": 34, "600 K": -55, "1000 K": -230}, "vibrational_entropy_J_per_K_mol_atoms": {"50 K": 1.1, "100 K": 4.9, "200 K": 13.3, "298 K": 20.4, "600 K": 35.6, "1000 K": 47.8}, "isochoric_heat_capacity_J_per_K_mol_atoms": {"50 K": 2.9, "100 K": 8.4, "200 K": 15.9, "298 K": 19.6, "600 K": 23.3, "1000 K": 24.3}, "isochoric_specific_heat_at_298_K_J_per_g_K": 0.531, "mean_on_site_force_constant_N_per_m": {"Ba": 141, "Ca": 95, "Ti": 407, "O": 185}, "rms_displacement_along_one_axis_at_298_K_Å": {"Ba": 0.073, "Ca": 0.092, "Ti": 0.065, "O": 0.087}, "rms_displacement_along_one_axis_at_0_K_Å": {"Ba": 0.034, "Ca": 0.051, "Ti": 0.038, "O": 0.059}, "rms_displacement_by_axis_at_298_K_Å": {"Ba": {"a": 0.068, "b": 0.076, "c": 0.074}, "Ca": {"a": 0.1, "b": 0.081, "c": 0.094}, "Ti": {"a": 0.06, "b": 0.061, "c": 0.074}, "O": {"a": 0.086, "b": 0.082, "c": 0.093}}}, "structure": {"cell": {"a": 3.828, "b": 7.652, "c": 8.689}, "sites": [["Ba", "2a", 0, 0, 0], ["Ca", "2a", 0, 0, 0.4378], ["Ti", "4e", 0.5, 0.2386, 0.7302], ["O", "2b", 0.5, 0, 0.2481], ["O", "2b", 0.5, 0, 0.7929], ["O", "4d", 0, 0.2444, 0.271], ["O", "4e", 0.5, 0.213, 0.5264]], "relaxed_in": "r²SCAN", "starting_structure": "a calculated one, made by putting other elements into a structure from the Materials Project or the Crystallography Open Database and relaxing it with the learned potential PET-OMat"}, "ground_state": {"method": "r²SCAN", "program": "dft", "energy_above_hull_meV_per_atom": 31, "magnetic_order": "none"}, "notes_on_the_results": {"notes": ["The zone's boundary is listed only where a wave doubles the cell. The softest mode there has 66% of its kinetic energy on Ba, 17% on Ti and 16% on O. Ba moves furthest."]}, "run_times": {"this_property": ["r²SCAN single point, 21 runs (10 atoms, 128 k-points): 14 to 22 s each on 4 vCPUs (AMD EPYC), summing to 7.0 min.", "r²SCAN single point, 96 runs: from 9 s (20 atoms, 64 k-points) to 28 s (40 atoms, 32 k-points) on 16 vCPUs (AMD EPYC), summing to 23 min.", "r²SCAN DFPT permittivity and Born charges with their ground state (10 atoms, 72 k-points, further k-points of its own for the field's response): 9 s on 16 vCPUs (AMD EPYC).", "phonopy, phonon spectrum and thermal properties from given force constants (10 atoms): 3 s on 4 vCPUs (AMD EPYC).", "phonopy, phonon density of states from given force constants (10 atoms): 2 s on 4 vCPUs (AMD EPYC).", "phonopy, phonon dispersion from given force constants (10 atoms): 1 s on 4 vCPUs (AMD EPYC).", "Together these used 6.7 vCPU-hours."]}}